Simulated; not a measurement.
{"formula": "YCuGa2Al", "space_group": "I-4m2", "property": "electric field gradients and quadrupole couplings", "method": {"name": "r²SCAN", "program": "dft", "known_error": "In our tests on 74 crystals, 83 quadrupole couplings of various elements lay typically 10% from the measured ones, and within 25% four times in five, though small ones can be far off."}, "notes": ["The gradients are for atoms at rest. Vzz is the tensor's principal value of largest size. A coupling is the size of eQVzz/h, for the isotope's tabulated quadrupole moment Q (Stone, IAEA, INDC(NDS)-0833, 2021)."], "caution": "Some of these results are doubtful; see the notes after them.", "structure": {"cell": {"a": 4.031, "c": 10.81}, "sites": [["Y", "2a", 0, 0, 0], ["Cu", "2c", 0, 0.5, 0.25], ["Ga", "4e", 0, 0, 0.3877], ["Al", "2d", 0, 0.5, 0.75]], "relaxed_in": "r²SCAN", "starting_structure": "a calculated one from the Alexandria database"}, "values": {"sites": {"Y": {"Vzz_1e21_V_per_m2": 3.11, "asymmetry": 0.0}, "Cu": {"Vzz_1e21_V_per_m2": -1.65, "asymmetry": 0.0, "Vzz_axis": "along c", "isotope": "63Cu", "quadrupole_coupling_size_MHz": 8.75, "highest_NQR_line_MHz": 4.38}, "Ga": {"Vzz_1e21_V_per_m2": -0.82, "asymmetry": 0.39, "isotope": "69Ga", "quadrupole_coupling_size_MHz": 3.38, "highest_NQR_line_MHz": 1.73}, "Al": {"Vzz_1e21_V_per_m2": -1.08, "asymmetry": 0.0, "isotope": "27Al", "quadrupole_coupling_size_MHz": 3.84, "highest_NQR_line_MHz": 1.15}}}, "ground_state": {"method": "r²SCAN", "program": "dft", "energy_above_hull_meV_per_atom": 12, "magnetic_order": "none"}, "notes_on_the_results": {"notes": ["By Löwdin's projections, Cu's d orbitals hold 9.69 electrons, and dxy + dx²−y² − (dxz + dyz)/2 − dz² is +0.01, with z along the axis of Vzz. These counts move charge from anions to cations, so they compare only between sites with like neighbours, and to about 0.03 electron. A positive imbalance makes Vzz more positive, but uneven p orbitals, which aren't counted, often outweigh it.", "At Y, Ga and Al, a coarser mesh of k-points may change the gradient by up to a quarter, or by 0.04 × 10²¹ V/m² where it is small."]}, "run_times": {"this_property": ["r²SCAN single point with electric field gradients, 2 runs (5 atoms): 22 s (2,048 k-points) and 36 s (4,608 k-points) on 4 vCPUs (AMD EPYC).", "r²SCAN single point (5 atoms, 972 k-points): 16 s on 4 vCPUs (AMD EPYC).", "Together these used 4.9 vCPU-minutes."]}}